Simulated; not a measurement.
{"formula": "LiRhSnO4", "space_group": "Imma", "property": "electric field gradients and quadrupole couplings", "method": {"name": "r²SCAN", "program": "dft", "known_error": "In our tests on 74 crystals, 83 quadrupole couplings of various elements lay typically 10% from the measured ones, and within 25% four times in five, though small ones can be far off."}, "notes": ["The gradients are for atoms at rest. Vzz is the tensor's principal value of largest size. A coupling is the size of eQVzz/h, for the isotope's tabulated quadrupole moment Q (Stone, IAEA, INDC(NDS)-0833, 2021). A site's number counts its element's sites in the structure's order.", "Spin–orbit coupling is left out, which can move the gradients at and beside Sn. In our tests it moved some heavy elements' by next to nothing, and Bi's in Bi₂Se₃ by over half.", "The remaining notes are on the crystal's structure and ground state.", "In our tests on compounds of Rh, Ir, Pd, Pt or Au with oxygen or a halogen, the gap in r²SCAN was typically 30 to 50% narrower than HSE06's, which may itself be too wide."], "values": {"sites": {"Li": {"Vzz_1e21_V_per_m2": -0.032, "asymmetry": 0.26, "Vzz_axis": "along a", "isotope": "7Li", "quadrupole_coupling_size_MHz": 0.031, "highest_NQR_line_MHz": 0.016}, "Rh": {"Vzz_1e21_V_per_m2": -1.33, "asymmetry": 0.53}, "Sn": {"Vzz_1e21_V_per_m2": -8.63, "asymmetry": 0.58}, "O1": {"Vzz_1e21_V_per_m2": -3.97, "asymmetry": 0.18, "isotope": "17O", "quadrupole_coupling_size_MHz": 2.46, "highest_NQR_line_MHz": 0.733}, "O2": {"Vzz_1e21_V_per_m2": -4.1, "asymmetry": 0.46, "isotope": "17O", "quadrupole_coupling_size_MHz": 2.54, "highest_NQR_line_MHz": 0.732}}}, "structure": {"cell": {"a": 6.097, "b": 6.242, "c": 8.603}, "sites": [["Li", "4e", 0, 0.25, 0.6213], ["Rh", "4c", 0.25, 0.25, 0.25], ["Sn", "4a", 0, 0, 0], ["O", "8h", 0, 0.0284, 0.2387], ["O", "8i", 0.2289, 0.25, 0.0099]], "relaxed_in": "r²SCAN", "starting_structure": "a calculated one, made by putting other elements into a structure from the Materials Project or the Crystallography Open Database and relaxing it with the learned potential PET-OMat"}, "ground_state": {"method": "r²SCAN", "program": "dft", "energy_above_hull_meV_per_atom": 0, "magnetic_order": "none"}, "run_times": {"this_property": ["r²SCAN single point with electric field gradients (14 atoms, 6×6×6 k-mesh): 14 s on 4 vCPUs (Intel Xeon)."]}}